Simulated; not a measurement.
{"material": "amorphous Al₄₅Sr₃₃Hf₂₂ oxide", "family": "amorphous high-κ oxides", "design": {"base": "Al", "second": "Hf", "second_percent": 22, "third": "Sr", "third_percent": 33, "fourth": null, "fourth_percent": 0, "nitrogen": 0}, "nominal_atomic_percent": {"Al": 18.4, "Hf": 9.0, "O": 59.1, "Sr": 13.5}, "method": "One cell of this glass, which learned potentials quenched from the melt and DFT then relaxed. One cell's values scatter about the glass's. Springs kept the hot anions from pairing. So fast a quench leaves more disorder than a real glass has, and the composition may really crystallise or unmix. VASP then calculated the cells in r²SCAN+rVV10 at one k-point, without spin. A learned potential proposes how the ions follow a strain or a field, and directions in which it slides are pinned. That can leave one cell's modulus a fifth too high. The moduli are Voigt's averages, an upper bound. Neighbours are counted within 1.32 times the cation's usual distance to its three nearest anions, and their means are over the cations. The mean bond length averages each kind of bond's median. The formation energy is from the elements' crystals and molecules, with no correction. The electrons' responses are plain r²SCAN's. The spectrum is of independent electrons on a finer mesh, with the empty bands raised by HSE06's shift. Tauc's line is fitted where α is 30,000 to 200,000 per cm, and no gap is given where it ends well below the cells' lowest transitions. The index is at 633 nm, from ε∞ in a finite field, with that spectrum's dispersion.", "check_against_measurements": {"summary": "Against measurements on dense films and bulk glasses of oxides and oxynitrides, this method's mean error, and its root-mean-square error in a change, were: density 1% low and 5% (45 cases); Young's modulus 18% low and 21% (29 cases); index 1% high and 3% (34 cases); dielectric constant κ 3% low and 37% (76 cases); Tauc gap 13% low and 23% (31 cases, and 1 with no value). Over amorphous materials of all sorts, they were 1% high and 2% for 50 bond lengths, and 1% high and 13% for 53 coordination numbers. No formation energy or thermal conductivity was compared.", "properties": {"density": {"bar": "met", "least_change_taken_as_resolved": "12%"}, "Young's modulus": {"bar": "missed, with an error in a change of 21% (23% among films), against a bar of 11% and 64% for predicting no change", "least_change_taken_as_resolved": "26%"}, "refractive index": {"bar": "missed, with an error in a change of 4.1% among films, against a bar of 3.5% and 19% for predicting no change", "least_change_taken_as_resolved": "7%"}, "dielectric constant κ": {"bar": "missed, with an error in a change of 37% (45% among films), against a bar of 15% and 90% for predicting no change", "least_change_taken_as_resolved": "57%"}, "Tauc gap": {"bar": "missed, with an error in a change of 23%, against a bar of 9% and 39% for predicting no change", "least_change_taken_as_resolved": "26%"}, "mean bond length": {"bar": "missed, with an error in a change of 2.7% among films, against a bar of 2% and 22% for predicting no change", "least_change_taken_as_resolved": "4%"}, "mean coordination number": {"bar": "missed, with an error in a change of 13% (15% among films), against a bar of 10% and 69% for predicting no change", "least_change_taken_as_resolved": "17%"}}}, "atoms_in_the_cell": {"Al": 18, "Hf": 9, "O": 58, "Sr": 13}, "density_g_per_cm3": 5.011, "youngs_modulus_gpa": 96.796, "mean_coordination": 5.35, "mean_bond_length_angstrom": 2.194, "formation_energy_ev_per_atom": -3.391, "static_dielectric_constant": 11.307, "refractive_index": 1.771, "tauc_gap_ev": 5.479, "bulk_modulus_gpa": 84.691, "shear_modulus_gpa": 36.959, "electronic_dielectric_constant": 3.068, "hse06_gap_between_levels_at_gamma_ev": 4.895, "failures": [], "structure_from_the_learned_potential": {"cubic_cell_side_angstrom": 11.149, "positions_angstrom": {"Al": [[1.633, 3.843, 3.117], [6.25, 9.708, 10.839], [6.063, 6.902, 1.225], [8.63, 7.872, 10.662], [5.601, 9.74, 7.894], [2.124, 6.254, 9.859], [8.402, 2.607, 7.552], [4.945, 8.878, 3.365], [1.539, 5.04, 7.061], [0.055, 7.182, 0.557], [8.218, 8.637, 5.95], [0.176, 1.333, 9.187], [1.553, 2.813, 0.278], [6.251, 6.348, 4.474], [2.159, 0.922, 2.587], [3.711, 4.894, 1.158], [5.548, 1.497, 8.052], [10.345, 7.242, 8.227]], "Hf": [[7.58, 3.27, 3.845], [1.744, 9.543, 8.702], [10.047, 4.349, 2.198], [4.006, 3.732, 9.037], [10.767, 10.133, 4.093], [3.718, 7.607, 6.449], [5.742, 0.847, 2.591], [0.396, 10.23, 0.852], [3.251, 8.364, 0.295]], "O": [[7.216, 9.54, 7.096], [5.93, 10.289, 3.64], [7.79, 9.31, 10.162], [3.862, 0.953, 2.202], [2.606, 9.304, 6.985], [5.357, 8.215, 0.216], [7.724, 7.006, 0.737], [5.186, 2.155, 9.671], [9.43, 7.877, 6.891], [10.006, 10.474, 2.168], [5.964, 1.947, 4.306], [8.047, 4.053, 8.428], [5.155, 6.205, 5.859], [11.025, 8.196, 4.153], [6.279, 11.014, 0.862], [10.549, 6.297, 1.859], [0.354, 0.168, 5.422], [2.701, 7.836, 9.423], [2.468, 5.085, 8.624], [5.306, 5.018, 9.319], [9.979, 1.856, 8.121], [9.027, 6.808, 9.343], [1.461, 0.393, 8.429], [7.653, 7.231, 5.073], [0.851, 2.781, 9.87], [8.641, 5.06, 3.436], [3.951, 8.422, 4.708], [1.703, 3.427, 6.474], [8.839, 9.85, 4.823], [11.13, 8.762, 8.682], [2.951, 6.273, 0.307], [9.464, 2.545, 3.132], [9.23, 3.688, 0.494], [5.097, 8.087, 7.796], [1.978, 2.228, 3.739], [10.094, 8.528, 0.289], [2.273, 10.026, 10.729], [10.646, 0.195, 10.454], [8.379, 2.764, 5.751], [1.308, 8.273, 1.139], [5.25, 10.293, 9.538], [2.3, 6.236, 6.005], [0.85, 3.758, 1.529], [6.185, 4.671, 4.058], [5.391, 5.312, 1.091], [1.323, 10.544, 2.791], [4.534, 2.804, 7.308], [11.107, 5.771, 7.506], [3.711, 8.84, 2.14], [6.955, 2.389, 1.974], [3.225, 3.506, 0.047], [3.075, 4.798, 2.812], [0.304, 4.575, 3.95], [4.976, 0.085, 7.117], [7.279, 1.296, 7.888], [1.514, 1.168, 0.938], [5.971, 7.409, 2.976], [0.447, 6.287, 10.267]], "Sr": [[8.94, 1.259, 1.114], [9.136, 10.417, 8.489], [10.892, 2.474, 5.326], [6.82, 6.228, 7.893], [4.165, 3.939, 5.135], [6.872, 3.845, 10.902], [7.073, 0.31, 5.58], [10.093, 6.14, 5.212], [2.599, 0.732, 6.297], [10.163, 4.414, 9.517], [1.983, 7.33, 3.443], [3.88, 0.684, 10.923], [8.804, 7.907, 2.724]]}}, "structure_relaxed_by_dft": {"cubic_cell_side_angstrom": 11.129, "positions_angstrom": {"Al": [[1.633, 3.836, 3.125], [6.209, 9.676, 10.815], [6.057, 6.87, 1.227], [8.602, 7.861, 10.64], [5.571, 9.713, 7.882], [2.117, 6.233, 9.844], [8.389, 2.59, 7.544], [4.929, 8.864, 3.345], [1.53, 5.018, 7.052], [0.045, 7.179, 0.557], [8.201, 8.629, 5.939], [0.185, 1.333, 9.164], [1.544, 2.811, 0.277], [6.252, 6.339, 4.455], [2.143, 0.917, 2.585], [3.705, 4.875, 1.154], [5.539, 1.503, 8.032], [10.335, 7.236, 8.216]], "Hf": [[7.574, 3.26, 3.834], [1.763, 9.533, 8.683], [10.038, 4.359, 2.201], [3.996, 3.728, 9.021], [10.766, 10.122, 4.096], [3.713, 7.588, 6.433], [5.726, 0.845, 2.588], [0.399, 10.204, 0.843], [3.249, 8.345, 0.276]], "O": [[7.188, 9.52, 7.08], [5.928, 10.265, 3.633], [7.752, 9.293, 10.136], [3.843, 0.973, 2.203], [2.641, 9.303, 6.967], [5.35, 8.173, 0.217], [7.718, 6.983, 0.741], [5.183, 2.151, 9.656], [9.414, 7.878, 6.888], [9.986, 10.456, 2.172], [5.939, 1.947, 4.303], [8.024, 4.029, 8.432], [5.151, 6.185, 5.837], [11.018, 8.184, 4.146], [6.229, 10.987, 0.851], [10.53, 6.307, 1.874], [0.357, 0.179, 5.44], [2.691, 7.81, 9.388], [2.45, 5.056, 8.615], [5.291, 5.026, 9.303], [9.969, 1.848, 8.091], [9.013, 6.799, 9.324], [1.499, 0.412, 8.437], [7.652, 7.222, 5.054], [0.835, 2.786, 9.856], [8.628, 5.051, 3.443], [3.941, 8.395, 4.684], [1.694, 3.401, 6.476], [8.831, 9.844, 4.817], [11.125, 8.755, 8.663], [2.946, 6.253, 0.31], [9.464, 2.544, 3.125], [9.223, 3.694, 0.493], [5.095, 8.051, 7.781], [1.949, 2.216, 3.741], [10.063, 8.524, 0.284], [2.263, 10.01, 10.711], [10.626, 0.194, 10.42], [8.355, 2.751, 5.746], [1.306, 8.261, 1.123], [5.172, 10.233, 9.531], [2.294, 6.214, 6.001], [0.855, 3.759, 1.533], [6.184, 4.664, 4.034], [5.386, 5.282, 1.096], [1.323, 10.513, 2.788], [4.525, 2.805, 7.292], [11.082, 5.76, 7.491], [3.7, 8.841, 2.119], [6.959, 2.371, 1.977], [3.217, 3.494, 0.038], [3.076, 4.785, 2.813], [0.31, 4.579, 3.95], [4.97, 0.089, 7.108], [7.272, 1.278, 7.884], [1.491, 1.166, 0.94], [5.955, 7.395, 2.966], [0.441, 6.279, 10.253]], "Sr": [[8.941, 1.265, 1.09], [9.123, 10.392, 8.47], [10.862, 2.477, 5.326], [6.82, 6.208, 7.864], [4.18, 3.93, 5.111], [6.864, 3.843, 10.881], [7.062, 0.317, 5.572], [10.086, 6.156, 5.201], [2.604, 0.774, 6.292], [10.144, 4.409, 9.497], [1.979, 7.291, 3.417], [3.866, 0.687, 10.911], [8.784, 7.946, 2.717]]}}, "run_times": ["melt and quench on the learned potential PET-MAD-S 1.6 (with VASP's single points, to correct its pressure), 6 runs (97 to 100 atoms): 6,326 to 8,059 s each on 4 vCPUs (AMD EPYC).", "r²SCAN+rVV10 relaxation in VASP, 6 runs (97 to 100 atoms): 188 to 840 s each on 16 vCPUs (AMD EPYC, Intel Xeon).", "r²SCAN response to a field in VASP, 4 runs (98 to 100 atoms): 892 to 1,759 s each on 16 vCPUs (AMD EPYC, Intel Xeon).", "r²SCAN+rVV10 force constants in VASP, 4 runs (98 to 100 atoms): 432 to 800 s each on 16 vCPUs (AMD EPYC, Intel Xeon).", "r²SCAN+rVV10 elastic constants in VASP, 6 runs (97 to 100 atoms): 815 to 2,261 s each on 16 vCPUs (AMD EPYC, Intel Xeon).", "HSE06 levels in VASP, 4 runs (98 to 100 atoms): 155 to 188 s each on 16 vCPUs (AMD EPYC, Intel Xeon).", "r²SCAN optical spectrum in VASP, 4 runs (98 to 100 atoms): 323 to 684 s each on 16 vCPUs (AMD EPYC)."]}